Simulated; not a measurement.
{"formula": "U4RuPt", "space_group": "P1", "property": "Mössbauer parameters", "of": {"nucleus": "99Ru"}, "method": {"name": "r²SCAN", "program": "dft", "known_error": "In our tests its isomer shifts missed 11 measured ones by 0.06 mm/s on average, of a range of 1.9."}, "notes": ["The parameters are for atoms at rest. Velocities are for the γ ray of 89.4 keV. The coupling is eQVzz, for the excited level's tabulated quadrupole moment Q of +231 mb (Stone, IAEA, INDC(NDS)-0833, 2021).", "The hyperfine field rests on the calculated magnetic order, leaves out its orbital and dipolar parts, which can be as large, and isn't given as a value. In our tests on two oxides, with parallel spins, it was 0.9 and 2.9 times the measured one.", "The isomer shift is against Ru metal, from the density at the nucleus by a straight line that is fitted to the measured shifts of 11 sites. Four of those are complex ions, which we calculated in salts of our own choice. We haven't compared this nucleus's calculated couplings with measured ones.", "Spin–orbit coupling is left out, which can move the gradients at and beside U and Pt. In our tests it moved some heavy elements' by next to nothing, and Bi's in Bi₂Se₃ by over half.", "The gradients are those of the magnetic state, whose order, uneven filling of the orbitals or slight distortion can give a site a gradient or an asymmetry that the structure's symmetry forbids.", "The remaining notes are on the crystal's structure and ground state.", "A partly filled 5f shell has several states in r²SCAN, and a calculation can end in one that is up to 0.1 eV per atom above the lowest, with another gap and another ranking of the magnetic orders. In our tests, r²SCAN's volumes for metals with moments on uranium ran from 4% too small to 7% too large.", "DFT can miss strong correlation in the 5f bands of uranium, so the real states at the Fermi level may be quite different.", "r²SCAN can give a metal moments that are too large, or that the real one lacks, and can choose the wrong order."], "caution": "The crystal's structure or ground state is in some doubt; see the notes after the results.", "structure": {"cell": {"a": 4.514, "b": 5.309, "c": 5.378, "alpha": 80.76, "beta": 69.87, "gamma": 78.68}, "sites": [["U", "1a", 0, 0, 0], ["U", "1a", 0.0673, 0.592, 0.5639], ["U", "1a", 0.3193, 0.0169, 0.3219], ["U", "1a", 0.4135, 0.5853, 0.8565], ["Ru", "1a", 0.6501, 0.1045, 0.6682], ["Pt", "1a", 0.7504, 0.4812, 0.2293]], "relaxed_in": "r²SCAN", "starting_structure": "a calculated one from the Alexandria database"}, "values": {"sites": {"Ru": {"isomer_shift_mm_per_s": 0.05, "quadrupole_coupling_mm_per_s": 0.55, "Vzz_1e21_V_per_m2": 7.09, "asymmetry": 0.8, "Vzz_axis": "towards a neighbouring U", "contact_hyperfine_field_T": null}}}, "ground_state": {"method": "r²SCAN", "program": "dft", "energy_above_hull_meV_per_atom": 51, "magnetic_order": "antiferromagnetic", "kind_of_order_is_decided_in_this_method": false}, "notes_on_the_results": {"notes": ["At Ru the calculation gives a contact hyperfine field of size 2.0 T.", "By Löwdin's projections, Ru's d orbitals hold 7.16 electrons, and dxy + dx²−y² − (dxz + dyz)/2 − dz² is −0.04, with z along the axis of Vzz. These counts move charge from anions to cations, so they compare only between sites with like neighbours, and to about 0.03 electron. A positive imbalance makes Vzz more positive, but uneven p orbitals, which aren't counted, often outweigh it.", "The remaining notes are on the crystal's structure and ground state.", "The ground state's moments on uranium are the spins alone, without the orbital moments that spin–orbit coupling brings. The real moments on uranium, and their order, may be quite different, and in many such metals they vanish.", "The magnetic order is undecided, since the lowest states are too close to rank with confidence."]}, "run_times": {"this_property": ["r²SCAN single point with electric field gradients, 2 runs (12 atoms, spin-polarised): 7.9 min (396 k-points) and 19 min (770 k-points) on 16 vCPUs (Intel Xeon).", "r²SCAN single point (12 atoms, 432 k-points, spin-polarised): 10 min on 16 vCPUs (Intel Xeon).", "Together these used 9.8 vCPU-hours."]}}